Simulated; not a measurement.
{"formula": "Rb2Cu3F8", "space_group": "C2/m", "property": "relaxed structure and formation energy", "method": {"name": "r²SCAN", "program": "dft", "known_error": "On oxides and halides in our tests, it missed measured formation enthalpies by 0.07 eV per atom and volumes by 1% on average. Its competing phases and elements may have used any of our builds. Put on one zero, their energies agreed within 0.13 meV per atom in nine of ten, but about one magnetic run in fifty ended in another state."}, "notes": ["A learned potential took the relaxation's first steps, and DFT finished it. No distortion of lower symmetry was looked for, except any that an order of spins or orbitals brings, so the crystal may be unstable against one.", "The hull is built from a list of measured and predicted phases of these elements, in the same method. Most of those were relaxed by a learned potential and then loosely by DFT, which in a few left the potential's cell as it was.", "In our tests the cohesive energies of 22 transition metals missed by 0.4 eV per atom on average, and a compound carries its elements' errors in proportion.", "A label such as Cu1 counts that element's sites, in the structure's order.", "The formation energy is relative to bcc Rb, fcc Cu and F₂ molecules.", "Our list of phases has no other structure of this formula, so none was compared.", "Its gap is called direct or indirect in the zone of the magnetic cell, which is twice as large as the crystal's primitive cell and folds its bands.", "r²SCAN can choose the wrong magnetic order, or give one to a crystal that really has none."], "caution": "Some of these results are doubtful; see the notes after them.", "structure": {"cell": {"a": 11.824, "b": 5.875, "c": 6.36, "beta": 105.79}, "sites": [["Rb", "4i", 0.2896, 0, 0.8305], ["Cu", "2a", 0, 0, 0], ["Cu", "4h", 0, 0.2497, 0.5], ["F", "4i", 0.1012, 0, 0.4617], ["F", "4i", 0.3941, 0, 0.5027], ["F", "8j", 0.0729, 0.2219, 0.868]], "relaxed_in": "r²SCAN", "before_relaxation": {"source": "a calculated one from the Alexandria database", "space_group": "C2/m", "cell": {"a": 12.28, "b": 6.075, "c": 6.194, "beta": 106.39}, "sites": [["Rb", "4i", 0.2858, 0, 0.8287], ["Cu", "2a", 0, 0, 0], ["Cu", "4h", 0, 0.2497, 0.5], ["F", "4i", 0.0976, 0, 0.4526], ["F", "4i", 0.3977, 0, 0.5075], ["F", "8j", 0.0777, 0.2181, 0.8759]]}}, "values": {"formation_energy_eV_per_atom": -2.179, "energy_above_hull_meV_per_atom": 74, "cohesive_energy_eV_per_atom": 3.73, "band_gap_eV": 1.13, "gap_is_direct": true, "least_direct_gap_eV": 1.13, "density_g_per_cm3": 4.01, "volume_Å3_per_atom": 16.35, "magnetic_order": "antiferromagnetic", "kind_of_order_is_decided_in_this_method": true, "net_moment_μB_per_formula_unit": 0.0, "dimensions_of_bonding": 3, "is_polar": false, "nearest_neighbours_Å": {"Cu–F": 1.88, "Rb–F": 2.7}, "neighbours": {"Rb": "6 F (3 at 2.70, 1 at 2.76 and 2 at 2.94 Å)", "Cu1": "4 F at 1.88 Å [CuF₄ square]", "Cu2": "6 F (2 at 1.93, 2 at 1.95 and 2 at 2.27 Å) [CuF₆ octahedron, uneven bonds, angles 81 to 99°]", "F1": "2 Cu at 1.95 Å (98° apart) and 1 Rb at 2.76 Å", "F2": "2 Cu at 1.93 Å (99° apart) and 1 Rb at 2.70 Å", "F3": "2 Cu at 1.88 and 2.27 Å (115° apart) and 2 Rb at 2.70 and 2.94 Å"}, "shortest_distances_of_other_pairs_Å": {"Cu–Cu": 2.93, "Rb–Cu": 3.79, "Rb–Rb": 3.91}, "lowest_mixture_of_other_formulas": [{"formula": "RbCuF3", "space_group": "I4/mcm", "share_of_atoms": 0.769, "formation_energy_eV_per_atom": -2.38, "structure_is_from": "the Materials Project"}, {"formula": "CuF2", "space_group": "P2_1/c", "share_of_atoms": 0.231, "formation_energy_eV_per_atom": -1.833, "structure_is_from": "the Materials Project"}], "energy_above_that_mixture_meV_per_atom": 74}, "notes_on_the_results": {"notes": ["Through its 4 F, Cu1 shares corners with 4 Cu (Cu–F–Cu 115°). Through its 6 F, Cu2 shares edges with 2 Cu, and corners with 2 Cu (Cu–F–Cu 115°). That count leaves out Rb.", "Without a U, the gap in r²SCAN of a compound with moments on an open d shell can be several times too narrow."]}, "run_times": {"relaxation_and_ground_state": ["The learned potential PET-MAD, first guess at the structure, which DFT may not use (13 atoms): 14 s on 4 vCPUs (Intel Xeon).", "r²SCAN single point, 11 runs: from 7 s (13 atoms, 30 k-points, light settings) to 18 s (26 atoms, 15 k-points, spin-polarised, light settings) on 4 vCPUs, summing to 2.1 min.", "r²SCAN single point, 11 runs (spin-polarised): from 4 s (26 atoms, 15 k-points, light settings) to 25 s (26 atoms, 120 k-points) on 16 vCPUs (Intel Xeon), summing to 2.3 min.", "r²SCAN relaxation, 2 runs (13 atoms, spin-polarised): 18 s (96 k-points, 9 steps) and 33 s (240 k-points, 5 steps) on 16 vCPUs (Intel Xeon).", "r²SCAN single point with band energies, 2 runs (26 atoms, 120 k-points, spin-polarised): 46 s (bands at 29 k-points) and 73 s (bands at 108 k-points) on 16 vCPUs (Intel Xeon).", "Together these used 91 vCPU-minutes."]}}